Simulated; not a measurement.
{"formula": "C6H10O6", "space_group": "C2", "property": "orbital make-up of the electronic states", "method": {"name": "r²SCAN+rVV10, with Löwdin's projections of the states", "program": "our DFT code", "known_error": "In our tests on 61 crystals, our DFT code and VASP agreed within 0.05 eV on a centre and 1 point on a share nine times in ten, but another choice of orbitals often changes a share by 10 to 60% of itself, and typically moves a centre by 0.1 eV, or by 0.3 for an early metal's d and 0.7 for a metal's p."}, "notes": ["Our DFT code projects the states on free atoms' orbitals, made orthogonal by Löwdin's method, and our own script averages over energy, so counts and shares are approximate.", "A shell's centre is the mean energy of the middle 80% of its filled states, over all its element's atoms, and its marks are the means around their 10% and 90% points. Its count includes its share of the bonds, so a formally empty shell has one too.", "Energies are from the valence-band top, and states are counted down to −12 eV. A shell may have gaps between its marks, so its centre is a mean and needn't be a level. Weight in a distant band can pull a mark far out, and the centre too.", "The shares of the highest filled and the lowest empty state are means over any states that are degenerate with them. Those within 0.3 eV can differ, since a flatter band nearby can outweigh that state.", "The rest of the states lies in shells that aren't named, such as most elements' outer s, or in no orbital, as between the atoms.", "The remaining notes are on the crystal's structure and ground state.", "In a crystal of molecules, the gap in r²SCAN+rVV10 was typically 35 to 45% narrower than by G₀W₀ in our tests."], "caution": "Some of these results are doubtful; see the notes after them.", "values": {"filled_shells": {"C 2p": {"electrons_per_atom": 2.4, "centre_eV": -5.34, "lower_mark_eV": -8.6, "upper_mark_eV": -2.2}, "H 1s": {"electrons_per_atom": 0.7, "centre_eV": -5.61, "lower_mark_eV": -11.1, "upper_mark_eV": -1.4}, "O 2p": {"electrons_per_atom": 4.6, "centre_eV": -3.85, "lower_mark_eV": -8.4, "upper_mark_eV": -0.8}}, "shares_within_0.3_eV_of_the_valence_band_top_percent": {"O 2p": 71, "C 2p": 13, "H 1s": 11, "the rest": 4}, "shares_within_0.3_eV_of_the_conduction_band_bottom_percent": {"C 2p": 54, "O 2p": 34, "H 1s": 5, "the rest": 7}, "shares_of_the_highest_filled_state_percent": {"O 2p": 71, "H 1s": 13, "C 2p": 12, "the rest": 4}, "shares_of_the_lowest_empty_state_percent": {"C 2p": 54, "O 2p": 32, "H 1s": 6, "the rest": 8}}, "structure": {"cell": {"a": 14.777, "b": 4.208, "c": 6.864, "beta": 117.64}, "sites": [["C", "4c", 0.0498, 0, 0.1073], ["C", "4c", 0.1122, 0.8133, 0.4695], ["C", "4c", 0.14, 0.9867, 0.0582], ["H", "4c", 0.0546, 0.2314, 0.186], ["H", "4c", 0.0871, 1.033, 0.5152], ["H", "4c", 0.1023, 0.6161, 0.5607], ["H", "4c", 0.1976, 0.2252, 0.8989], ["H", "4c", 0.1929, 0.8342, 0.5101], ["O", "4c", 0.0501, 0.7488, 0.242], ["O", "4c", 0.1328, 0.1988, 0.9125], ["O", "4c", 0.2115, 0.8026, 0.1529]], "relaxed_in": "r²SCAN+rVV10", "starting_structure": "a measured one from the Crystallography Open Database"}, "ground_state": {"method": "r²SCAN+rVV10", "program": "our DFT code", "energy_above_hull_meV_per_atom": 216, "magnetic_order": "none"}, "notes_on_the_results": {"notes": ["What a shell has below the lowest energy that is counted, as in the 2s bands of N, O and F, is left out, so its count can be short. That limit may run through a band here, so the marks and centres of H 1s may depend on it.", "The remaining notes are on the crystal's structure and ground state.", "Its volume ends 7% smaller than in the measured structure from which it began. The calculation leaves out thermal and zero-point expansion."]}, "run_times": {"this_property": ["Our DFT code, r²SCAN+rVV10 single point with density of states (22 atoms, 144 k-points, 1,764-point k-mesh for the density of states): 66 s on 16 vCPUs (Intel Xeon)."]}}